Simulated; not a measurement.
{"formula": "LiTlSeO4", "space_group": "P6_3", "property": "relaxed structure and formation energy", "method": {"name": "r²SCAN", "program": "our DFT code", "known_error": "On oxides and halides in our tests, it missed measured formation enthalpies by 0.07 eV per atom and volumes by 1% on average. Its competing phases and elements may have used any of our builds. Put on one zero, their energies agreed within 0.13 meV per atom in nine of ten, but about one magnetic run in fifty ended in another state."}, "notes": ["A learned potential took the relaxation's first steps, and DFT finished it. No distortion of lower symmetry was looked for, except any that an order of spins or orbitals brings, so the crystal may be unstable against one.", "The values with spin–orbit coupling rest on a further run, with no atom moved. All the others leave it out. In our tests on six compounds, our DFT code and VASP differed by 0.01 eV per atom on average in the coupling's effect on the formation energy.", "The hull is built from a list of measured and predicted phases of these elements, in the same method. Most of those were relaxed by a learned potential and then loosely by DFT, which in a few left the potential's cell as it was.", "Without spin–orbit coupling, which lowers free atoms of Tl, Pb, Bi and Po, the cohesive energy is too high.", "A label such as O1 counts that element's sites, in the structure's order.", "The formation energy is relative to bcc Li, hcp Tl, trigonal Se and O₂ molecules.", "Our list of phases has no other structure of this formula, so none was compared.", "The gap in r²SCAN is typically 20 to 30% too narrow, by our tests.", "With spin–orbit coupling a gap in r²SCAN is usually too narrow, so it needn't be nearer the real one than the gap without."], "values": {"formation_energy_eV_per_atom": -1.237, "energy_above_hull_meV_per_atom": 3, "cohesive_energy_eV_per_atom": 3.74, "band_gap_eV": 4.56, "gap_is_direct": false, "least_direct_gap_eV": 4.63, "density_g_per_cm3": 5.12, "volume_Å3_per_atom": 16.4, "magnetic_order": "none", "formation_energy_with_spin_orbit_eV_per_atom": -1.207, "band_gap_with_spin_orbit_eV": 4.39, "least_direct_gap_with_spin_orbit_eV": 4.47, "dimensions_of_bonding": 3, "is_polar": true, "nearest_neighbours_Å": {"Se–O": 1.64, "Li–O": 1.93, "Tl–O": 2.84}, "neighbours": {"Li": "4 O (3 at 1.93 and 1 at 1.94 Å) [LiO₄ tetrahedron, angles 105 to 114°]", "Tl": "9 O (3 at 2.84, 3 at 3.12 and 3 at 3.22 Å)", "Se": "4 O (1 at 1.64 and 3 at 1.65 Å) [SeO₄ tetrahedron]", "O1": "1 Se at 1.64 Å, 1 Li at 1.94 Å and 3 Tl at 3.12 Å", "O2": "1 Se at 1.65 Å, 1 Li at 1.93 Å and 2 Tl at 2.84 and 3.22 Å"}, "shortest_distances_of_other_pairs_Å": {"Li–Tl": 3.47}, "lowest_mixture_of_other_formulas": [{"formula": "Li2SeO4", "space_group": "R-3", "share_of_atoms": 0.5, "formation_energy_eV_per_atom": -1.569, "structure_is_from": "the Materials Project"}, {"formula": "Tl2SeO4", "space_group": "P2_12_12_1", "share_of_atoms": 0.5, "formation_energy_eV_per_atom": -0.91, "structure_is_from": "the Materials Project"}], "energy_above_that_mixture_meV_per_atom": 3}, "structure": {"cell": {"a": 5.365, "c": 9.21}, "sites": [["Li", "2b", "1/3", "2/3", 0], ["Tl", "2a", 0, 0, 0.1692], ["Se", "2b", "1/3", "2/3", 0.3888], ["O", "2b", "1/3", "2/3", 0.2104], ["O", "6c", 0.0365, 0.653, 0.4466]], "relaxed_in": "r²SCAN", "before_relaxation": {"source": "a calculated one from the Open Quantum Materials Database", "space_group": "P6_3", "cell": {"a": 5.306, "c": 9.165}, "sites": [["Li", "2b", "1/3", "2/3", 0], ["Tl", "2a", 0, 0, 0.1839], ["Se", "2b", "1/3", "2/3", 0.3912], ["O", "2b", "1/3", "2/3", 0.2094], ["O", "6c", 0.0344, 0.6651, 0.4487]]}}, "notes_on_the_results": {"notes": ["Through its 4 O, Li shares edges with 3 Tl, and corners with 3 Tl and 4 Se. Through its 9 O, Tl shares faces with 2 Tl, edges with 3 Li and 3 Se, and corners with 3 Li, 6 Tl and 3 Se. Through its 4 O, Se shares edges with 3 Tl, and corners with 4 Li and 3 Tl.", "No moments survive from a start with parallel spins.", "The band gap is indirect, from K to M. The least direct gap lies at M."]}, "run_times": {"relaxation_and_ground_state": ["The learned potential PET-MAD, first guess at the structure, which DFT may not use (14 atoms): 12 s on 4 vCPUs (Intel Xeon).", "Our DFT code, r²SCAN single point, 2 runs (14 atoms): 13 s (48 k-points) and 22 s (75 k-points, spin-polarised) on 4 vCPUs (Intel Xeon).", "Our DFT code, r²SCAN relaxation (14 atoms, 75 k-points, 7 steps): 23 s on 4 vCPUs (Intel Xeon).", "Our DFT code, r²SCAN relaxation (14 atoms, 196 k-points, 2 steps): 13 s on 16 vCPUs (Intel Xeon).", "Our DFT code, r²SCAN single point with band energies (14 atoms, 75 k-points, bands at 62 k-points): 14 s on 16 vCPUs (Intel Xeon).", "Our DFT code, r²SCAN single point with band energies (14 atoms, 75 k-points, bands at 22 k-points): 16 s on 4 vCPUs (Intel Xeon).", "Our DFT code, r²SCAN+SOC single point with band energies, 2 runs (14 atoms, 48 k-points): 13 s (bands at 10 k-points) and 19 s (with a search for the band edges over many further k-points) on 16 vCPUs (Intel Xeon).", "Together these used 21 vCPU-minutes."]}}